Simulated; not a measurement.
{"material": "amorphous Sc₀.₆B₀.₄O₁.₅ on 4H-SiC", "family": "amorphous insulators on GaN and silicon carbide", "design": {"channel": "4H-SiC", "host": "Sc", "guest": "B", "share": 0.4, "nitrogen": 0}, "what": "one periodic stack of amorphous Sc₀.₆B₀.₄O₁.₅ and 4H-SiC(0001), with two interfaces", "formula": "Sc25B17C120H24O75Si120", "method": "Quenched from the melt with the learned potential PET-MAD, and partly relaxed in r²SCAN with the channel's inner planes held. The barriers use this stack's line-up, HSE06 edges for the channel, and dielectric-dependent PBE0 edges for the vibrating glass. The channel is two mirrored halves, whose backs are capped with hydrogen and face each other across a gap.", "check_against_measurements": {"summary": "Barriers for holes were compared with 18 photoemission values from three groups, mostly of simple oxides on GaN. A change of insulator within one group's values was 0.63 eV off, against 1.03 eV for predicting no change, but among the metal oxides alone it was hardly better than predicting no change. Barriers for electrons failed the same check (1.6 eV off, no better than no change), and oxynitrides, the interface's own dipole and the other properties are unchecked.", "properties": {"barrier for holes": {"bar": "missed, with an error in a change of 0.63 eV, where 0.5 was allowed and predicting no change gives 1.03", "least_change_taken_as_resolved": "0.65 eV"}}, "failed": {"barrier for electrons": "an error in a change of 1.63 eV, against a bar of 0.50 and 1.60 for predicting no change"}}, "known_limit": "Against 12 measured cases on GaN and SiC, ten of this method's conduction edges were within about 0.8 eV, as often high as low. MgO's was about 3 eV too low, and that of an oxide of Al and Ti 1.5 eV too high. So a change in the barrier for electrons between insulators was no better than predicting none.", "caveats": ["By our own rule, a cell is partly crystallised if its cations' strongest Bragg peak is over half a perfect crystal's. Glassy ones have 0.15 to 0.4 of it, and some lie between.", "The hybrid's gaps of these glasses can miss those of real films by about 2 eV either way. Silica's is 9.9 eV against a measured 8.9 (Afanas'ev and Stesmans, 2000), and MgO's barriers on GaN are 2.3 eV for holes and 0.1 for electrons, against a measured 1.2 and 2.8 (Supardan and colleagues, 2019)."], "quench_ps": 14.1, "partly_crystallised": false, "strongest_bragg_peak_of_the_cations": 0.196, "barriers_ev": {"electrons": 1.365, "holes": 2.494}, "r2scan_gap_at_one_k_point_ev": 2.845, "largest_force_left_ev_angstrom": 0.367, "structure_from_learned_potential": {"lattice_angstrom": [[9.228, 5.328, 0.0], [-9.228, 5.328, 0.0], [0.0, 0.0, 44.734]], "sites_fractional": [["Si", 0.9989, 0.5, 0.6123], ["Si", 0.1614, 0.8326, 0.611], ["Si", 0.0021, 0.0032, 0.613], ["Si", 0.1693, 0.3342, 0.612], ["Si", 0.332, 0.6677, 0.6137], ["Si", 0.3341, 0.1666, 0.6126], ["Si", 0.501, 0.5022, 0.6133], ["Si", 0.6692, 0.8358, 0.6135], ["Si", 0.5044, 0.0038, 0.6128], ["Si", 0.6676, 0.3334, 0.614], ["Si", 0.8329, 0.6693, 0.6119], ["Si", 0.835, 0.1697, 0.6135], ["C", 0.1659, 0.6669, 0.5987], ["C", 0.3342, 0.9992, 0.5987], ["C", 0.1684, 0.1673, 0.5983], ["C", 0.3341, 0.5027, 0.5989], ["C", 0.5005, 0.8342, 0.5998], ["C", 0.501, 0.3338, 0.5994], ["C", 0.6672, 0.669, 0.5983], ["C", 0.835, 0.0031, 0.5991], ["C", 0.6689, 0.1689, 0.5987], ["C", 0.8324, 0.5013, 0.5988], ["C", 0.9976, 0.8354, 0.5977], ["C", 0.0013, 0.3344, 0.5986], ["Si", 0.1667, 0.6664, 0.5564], ["Si", 0.3337, 0.0, 0.5564], ["Si", 0.1669, 0.1666, 0.5563], ["Si", 0.3335, 0.5008, 0.5566], ["Si", 0.5, 0.8333, 0.5569], ["Si", 0.5003, 0.3334, 0.5569], ["Si", 0.6667, 0.6672, 0.5565], ["Si", 0.8336, 0.0006, 0.5568], ["Si", 0.6671, 0.1671, 0.5566], ["Si", 0.8327, 0.5, 0.5565], ["Si", 0.9991, 0.8338, 0.556], ["Si", 1.0, 0.3332, 0.5565], ["C", 0.1667, 0.5, 0.5424], ["C", 0.3333, 0.8333, 0.5424], ["C", 0.1667, 1.0, 0.5424], ["C", 0.3333, 0.3333, 0.5424], ["C", 0.5, 0.6667, 0.5424], ["C", 0.5, 0.1667, 0.5424], ["C", 0.6667, 0.5, 0.5424], ["C", 0.8333, 0.8333, 0.5424], ["C", 0.6667, 1.0, 0.5424], ["C", 0.8333, 0.3333, 0.5424], ["C", 0.0, 0.6667, 0.5424], ["C", 0.0, 0.1667, 0.5424], ["Si", 0.1667, 0.5, 0.5], ["Si", 0.3333, 0.8333, 0.5], ["Si", 0.1667, 1.0, 0.5], ["Si", 0.3333, 0.3333, 0.5], ["Si", 0.5, 0.6667, 0.5], ["Si", 0.5, 0.1667, 0.5], ["Si", 0.6667, 0.5, 0.5], ["Si", 0.8333, 0.8333, 0.5], ["Si", 0.6667, 1.0, 0.5], ["Si", 0.8333, 0.3333, 0.5], ["Si", 0.0, 0.6667, 0.5], ["Si", 0.0, 0.1667, 0.5], ["C", 0.1667, 0.6667, 0.4859], ["C", 0.3333, 0.0, 0.4859], ["C", 0.1667, 0.1667, 0.4859], ["C", 0.3333, 0.5, 0.4859], ["C", 0.5, 0.8333, 0.4859], ["C", 0.5, 0.3333, 0.4859], ["C", 0.6667, 0.6667, 0.4859], ["C", 0.8333, 0.0, 0.4859], ["C", 0.6667, 0.1667, 0.4859], ["C", 0.8333, 0.5, 0.4859], ["C", 0.0, 0.8333, 0.4859], ["C", 0.0, 0.3333, 0.4859], ["Si", 0.1667, 0.6667, 0.4437], ["Si", 0.3333, 0.0, 0.4437], ["Si", 0.1667, 0.1667, 0.4437], ["Si", 0.3333, 0.5, 0.4437], ["Si", 0.5, 0.8333, 0.4437], ["Si", 0.5, 0.3333, 0.4437], ["Si", 0.6667, 0.6667, 0.4437], ["Si", 0.8333, 0.0, 0.4437], ["Si", 0.6667, 0.1667, 0.4437], ["Si", 0.8333, 0.5, 0.4437], ["Si", 0.0, 0.8333, 0.4437], ["Si", 0.0, 0.3333, 0.4437], ["C", 1.0, 0.5, 0.4298], ["C", 0.1667, 0.8333, 0.4298], ["C", 0.0, 0.0, 0.4298], ["C", 0.1667, 0.3333, 0.4298], ["C", 0.3333, 0.6667, 0.4298], ["C", 0.3333, 0.1667, 0.4298], ["C", 0.5, 0.5, 0.4298], ["C", 0.6667, 0.8333, 0.4298], ["C", 0.5, 1.0, 0.4298], ["C", 0.6667, 0.3333, 0.4298], ["C", 0.8333, 0.6667, 0.4298], ["C", 0.8333, 0.1667, 0.4298], ["Si", 1.0, 0.5, 0.3875], ["Si", 0.1667, 0.8333, 0.3875], ["Si", 0.0, 0.0, 0.3875], ["Si", 0.1667, 0.3333, 0.3875], ["Si", 0.3333, 0.6667, 0.3875], ["Si", 0.3333, 0.1667, 0.3875], ["Si", 0.5, 0.5, 0.3875], ["Si", 0.6667, 0.8333, 0.3875], ["Si", 0.5, 1.0, 0.3875], ["Si", 0.6667, 0.3333, 0.3875], ["Si", 0.8333, 0.6667, 0.3875], ["Si", 0.8333, 0.1667, 0.3875], ["C", 0.1667, 0.6667, 0.3734], ["C", 0.3333, 0.0, 0.3734], ["C", 0.1667, 0.1667, 0.3734], ["C", 0.3333, 0.5, 0.3734], ["C", 0.5, 0.8333, 0.3734], ["C", 0.5, 0.3333, 0.3734], ["C", 0.6667, 0.6667, 0.3734], ["C", 0.8333, 0.0, 0.3734], ["C", 0.6667, 0.1667, 0.3734], ["C", 0.8333, 0.5, 0.3734], ["C", 0.0, 0.8333, 0.3734], ["C", 0.0, 0.3333, 0.3734], ["H", 0.1667, 0.6667, 0.3494], ["H", 0.3333, 0.0, 0.3494], ["H", 0.1667, 0.1667, 0.3494], ["H", 0.3333, 0.5, 0.3494], ["H", 0.5, 0.8333, 0.3494], ["H", 0.5, 0.3333, 0.3494], ["H", 0.6667, 0.6667, 0.3494], ["H", 0.8333, 0.0, 0.3494], ["H", 0.6667, 0.1667, 0.3494], ["H", 0.8333, 0.5, 0.3494], ["H", 0.0, 0.8333, 0.3494], ["H", 0.0, 0.3333, 0.3494], ["Si", 0.0029, 0.5068, 0.9993], ["Si", 0.1735, 0.8433, 0.0003], ["Si", 0.0003, 0.0048, 0.9989], ["Si", 0.1681, 0.3354, 0.9987], ["Si", 0.335, 0.668, 0.0003], ["Si", 0.3332, 0.1662, 0.0013], ["Si", 0.5008, 0.5031, 0.9991], ["Si", 0.6696, 0.834, 0.0007], ["Si", 0.5031, 0.0023, 0.9999], ["Si", 0.6682, 0.334, 0.9994], ["Si", 0.8318, 0.6665, 0.0019], ["Si", 0.8329, 0.1667, 0.9975], ["C", 0.1691, 0.6728, 0.0134], ["C", 0.3374, 0.0028, 0.0152], ["C", 0.1671, 0.1693, 0.0139], ["C", 0.333, 0.5005, 0.0139], ["C", 0.5019, 0.8343, 0.0137], ["C", 0.5009, 0.3352, 0.0131], ["C", 0.6664, 0.6672, 0.0148], ["C", 0.8342, 0.0026, 0.0137], ["C", 0.6692, 0.1681, 0.0135], ["C", 0.8349, 0.5011, 0.0144], ["C", 0.0023, 0.837, 0.0128], ["C", 0.0005, 0.336, 0.0122], ["Si", 0.167, 0.6678, 0.0561], ["Si", 0.3341, 0.0003, 0.0568], ["Si", 0.1665, 0.1675, 0.0561], ["Si", 0.333, 0.4996, 0.0561], ["Si", 0.5004, 0.8335, 0.0561], ["Si", 0.5002, 0.3338, 0.0558], ["Si", 0.6662, 0.6665, 0.0566], ["Si", 0.8335, 0.0009, 0.056], ["Si", 0.6675, 0.1669, 0.0558], ["Si", 0.8336, 0.4996, 0.0564], ["Si", 0.0007, 0.8344, 0.056], ["Si", 0.9998, 0.3335, 0.0554], ["C", 0.1667, 0.5, 0.0702], ["C", 0.3333, 0.8333, 0.0702], ["C", 0.1667, 1.0, 0.0702], ["C", 0.3333, 0.3333, 0.0702], ["C", 0.5, 0.6667, 0.0702], ["C", 0.5, 0.1667, 0.0702], ["C", 0.6667, 0.5, 0.0702], ["C", 0.8333, 0.8333, 0.0702], ["C", 0.6667, 1.0, 0.0702], ["C", 0.8333, 0.3333, 0.0702], ["C", 0.0, 0.6667, 0.0702], ["C", 0.0, 0.1667, 0.0702], ["Si", 0.1667, 0.5, 0.1126], ["Si", 0.3333, 0.8333, 0.1126], ["Si", 0.1667, 1.0, 0.1126], ["Si", 0.3333, 0.3333, 0.1126], ["Si", 0.5, 0.6667, 0.1126], ["Si", 0.5, 0.1667, 0.1126], ["Si", 0.6667, 0.5, 0.1126], ["Si", 0.8333, 0.8333, 0.1126], ["Si", 0.6667, 1.0, 0.1126], ["Si", 0.8333, 0.3333, 0.1126], ["Si", 0.0, 0.6667, 0.1126], ["Si", 0.0, 0.1667, 0.1126], ["C", 0.1667, 0.6667, 0.1267], ["C", 0.3333, 0.0, 0.1267], ["C", 0.1667, 0.1667, 0.1267], ["C", 0.3333, 0.5, 0.1267], ["C", 0.5, 0.8333, 0.1267], ["C", 0.5, 0.3333, 0.1267], ["C", 0.6667, 0.6667, 0.1267], ["C", 0.8333, 0.0, 0.1267], ["C", 0.6667, 0.1667, 0.1267], ["C", 0.8333, 0.5, 0.1267], ["C", 0.0, 0.8333, 0.1267], ["C", 0.0, 0.3333, 0.1267], ["Si", 0.1667, 0.6667, 0.1689], ["Si", 0.3333, 0.0, 0.1689], ["Si", 0.1667, 0.1667, 0.1689], ["Si", 0.3333, 0.5, 0.1689], ["Si", 0.5, 0.8333, 0.1689], ["Si", 0.5, 0.3333, 0.1689], ["Si", 0.6667, 0.6667, 0.1689], ["Si", 0.8333, 0.0, 0.1689], ["Si", 0.6667, 0.1667, 0.1689], ["Si", 0.8333, 0.5, 0.1689], ["Si", 0.0, 0.8333, 0.1689], ["Si", 0.0, 0.3333, 0.1689], ["C", 1.0, 0.5, 0.1828], ["C", 0.1667, 0.8333, 0.1828], ["C", 0.0, 0.0, 0.1828], ["C", 0.1667, 0.3333, 0.1828], ["C", 0.3333, 0.6667, 0.1828], ["C", 0.3333, 0.1667, 0.1828], ["C", 0.5, 0.5, 0.1828], ["C", 0.6667, 0.8333, 0.1828], ["C", 0.5, 1.0, 0.1828], ["C", 0.6667, 0.3333, 0.1828], ["C", 0.8333, 0.6667, 0.1828], ["C", 0.8333, 0.1667, 0.1828], ["Si", 1.0, 0.5, 0.2251], ["Si", 0.1667, 0.8333, 0.2251], ["Si", 0.0, 0.0, 0.2251], ["Si", 0.1667, 0.3333, 0.2251], ["Si", 0.3333, 0.6667, 0.2251], ["Si", 0.3333, 0.1667, 0.2251], ["Si", 0.5, 0.5, 0.2251], ["Si", 0.6667, 0.8333, 0.2251], ["Si", 0.5, 1.0, 0.2251], ["Si", 0.6667, 0.3333, 0.2251], ["Si", 0.8333, 0.6667, 0.2251], ["Si", 0.8333, 0.1667, 0.2251], ["C", 0.1667, 0.6667, 0.2392], ["C", 0.3333, 0.0, 0.2392], ["C", 0.1667, 0.1667, 0.2392], ["C", 0.3333, 0.5, 0.2392], ["C", 0.5, 0.8333, 0.2392], ["C", 0.5, 0.3333, 0.2392], ["C", 0.6667, 0.6667, 0.2392], ["C", 0.8333, 0.0, 0.2392], ["C", 0.6667, 0.1667, 0.2392], ["C", 0.8333, 0.5, 0.2392], ["C", 0.0, 0.8333, 0.2392], ["C", 0.0, 0.3333, 0.2392], ["H", 0.1667, 0.6667, 0.2632], ["H", 0.3333, 0.0, 0.2632], ["H", 0.1667, 0.1667, 0.2632], ["H", 0.3333, 0.5, 0.2632], ["H", 0.5, 0.8333, 0.2632], ["H", 0.5, 0.3333, 0.2632], ["H", 0.6667, 0.6667, 0.2632], ["H", 0.8333, 0.0, 0.2632], ["H", 0.6667, 0.1667, 0.2632], ["H", 0.8333, 0.5, 0.2632], ["H", 0.0, 0.8333, 0.2632], ["H", 0.0, 0.3333, 0.2632], ["O", 0.3795, 0.4047, 0.8144], ["Sc", 0.0249, 0.3481, 0.6762], ["Sc", 0.1183, 0.606, 0.7784], ["Sc", 0.5392, 0.5993, 0.7914], ["Sc", 0.9759, 0.8186, 0.8959], ["O", 0.5096, 0.0186, 0.6497], ["O", 0.4867, 0.7257, 0.8269], ["O", 0.3056, 0.0358, 0.919], ["O", 0.9713, 0.8464, 0.8536], ["O", 0.7036, 0.894, 0.8514], ["O", 0.3272, 0.1537, 0.6492], ["Sc", 0.5303, 0.4472, 0.73], ["O", 0.1116, 0.0953, 0.7752], ["O", 0.4137, 0.907, 0.8988], ["Sc", 0.9289, 0.0321, 0.8588], ["B", 0.854, 0.2371, 0.9007], ["B", 0.2882, 0.9242, 0.8953], ["O", 0.0908, 0.3937, 0.787], ["O", 0.1482, 0.1881, 0.8502], ["Sc", 0.1418, 0.833, 0.8343], ["O", 0.7047, 0.3047, 0.7952], ["O", 0.6775, 0.832, 0.9643], ["O", 0.6237, 0.5232, 0.8278], ["O", 0.3186, 0.1387, 0.965], ["O", 0.9921, 0.4933, 0.6488], ["B", 0.4532, 0.6454, 0.7337], ["O", 0.6806, 0.5092, 0.6998], ["O", 0.1689, 0.3343, 0.9612], ["O", 0.6088, 0.8498, 0.9156], ["O", 0.4124, 0.54, 0.7561], ["O", 0.3261, 0.6747, 0.6504], ["Sc", 0.4081, 0.9131, 0.7494], ["O", 0.4314, 0.0632, 0.7098], ["B", 0.1396, 0.7167, 0.7127], ["O", 0.0008, 0.017, 0.9628], ["O", 0.7011, 0.8257, 0.7985], ["O", 0.3259, 0.6596, 0.9638], ["O", 0.3226, 0.7489, 0.7923], ["Sc", 0.3438, 0.499, 0.9366], ["O", 0.8489, 0.352, 0.7021], ["B", 0.6831, 0.8133, 0.9347], ["O", 0.4983, 0.5145, 0.9631], ["Sc", 0.9967, 0.8451, 0.6794], ["B", 0.1979, 0.0306, 0.7751], ["B", 0.6434, 0.8296, 0.8261], ["O", 0.9451, 0.4218, 0.7519], ["O", 0.2743, 0.9843, 0.8672], ["O", 0.8347, 0.1611, 0.9605], ["Sc", 0.1517, 0.2512, 0.8092], ["O", 0.3578, 0.249, 0.716], ["O", 0.8202, 0.657, 0.9657], ["Sc", 0.8291, 0.0099, 0.6807], ["Sc", 0.8332, 0.4096, 0.934], ["O", 0.2604, 0.7668, 0.6923], ["O", 0.4895, 0.5754, 0.8896], ["B", 0.4272, 0.4325, 0.8869], ["O", 0.8981, 0.1834, 0.7602], ["O", 0.1705, 0.3276, 0.6484], ["O", 0.1488, 0.7899, 0.9016], ["O", 0.1941, 0.5234, 0.6932], ["B", 0.9772, 0.3225, 0.7674], ["Sc", 0.8327, 0.5064, 0.6752], ["B", 0.2774, 0.0161, 0.9491], ["Sc", 0.5905, 0.0284, 0.9251], ["O", 0.5006, 0.0021, 0.9636], ["O", 0.6917, 0.0366, 0.7037], ["O", 0.0248, 0.1826, 0.6966], ["O", 0.1455, 0.8348, 0.6472], ["O", 0.6612, 0.5391, 0.7682], ["O", 0.6796, 0.8403, 0.6498], ["Sc", 0.6481, 0.6638, 0.6767], ["Sc", 0.323, 0.9711, 0.6698], ["O", 0.8297, 0.8364, 0.6984], ["O", 0.1873, 0.0083, 0.6997], ["O", 0.2766, 0.6071, 0.9079], ["O", 0.5079, 0.5124, 0.6488], ["O", 0.4965, 0.6029, 0.7086], ["O", 0.3281, 0.3387, 0.9075], ["Sc", 0.8821, 0.0113, 0.7793], ["O", 0.047, 0.0326, 0.9011], ["O", 0.0114, 0.5289, 0.9623], ["O", 0.5625, 0.0675, 0.7731], ["O", 0.7709, 0.7613, 0.9227], ["B", 0.8041, 0.6634, 0.9365], ["O", 0.6872, 0.2764, 0.742], ["Sc", 0.003, 0.162, 0.935], ["O", 0.1996, 0.8731, 0.962], ["B", 0.4835, 0.4249, 0.835], ["O", 0.933, 0.1057, 0.8163], ["O", 0.4663, 0.7751, 0.7377], ["O", 0.9728, 0.3548, 0.9122], ["B", 0.3649, 0.7464, 0.8208], ["O", 0.1994, 0.9554, 0.7993], ["B", 0.8263, 0.3497, 0.7321], ["Sc", 0.6405, 0.1593, 0.6859], ["O", 0.8377, 0.1744, 0.6504], ["O", 0.6798, 0.3372, 0.9634], ["O", 0.6798, 0.3316, 0.6505], ["B", 0.2602, 0.6471, 0.6779], ["O", 0.2939, 0.7497, 0.8452], ["O", 0.0073, 0.0058, 0.65], ["O", 0.8364, 0.6731, 0.6494], ["O", 0.2867, 0.0428, 0.7513], ["B", 0.3176, 0.0994, 0.7204], ["Sc", 0.1844, 0.6779, 0.9353], ["Sc", 0.4398, 0.7391, 0.8815], ["O", 0.8522, 0.6003, 0.9165], ["B", 0.6491, 0.2109, 0.772], ["O", 0.7204, 0.2288, 0.905], ["Sc", 0.2502, 0.1501, 0.8826], ["Sc", 0.7714, 0.5082, 0.8008], ["O", 0.9934, 0.6364, 0.8061], ["Sc", 0.2058, 0.2019, 0.68], ["O", 0.0065, 0.6738, 0.7011], ["O", 0.1747, 0.7351, 0.7421], ["O", 0.4472, 0.3575, 0.8629], ["O", 0.863, 0.1176, 0.8939]]}, "structure_after_r2scan": {"lattice_angstrom": [[9.228, 5.328, 0.0], [-9.228, 5.328, 0.0], [0.0, 0.0, 44.734]], "sites_fractional": [["Si", 0.9973, 0.4981, 0.6123], ["Si", 0.1591, 0.83, 0.6109], ["Si", 0.0004, 0.0014, 0.6133], ["Si", 0.1675, 0.3322, 0.6121], ["Si", 0.3308, 0.6674, 0.6136], ["Si", 0.3321, 0.1652, 0.6125], ["Si", 0.499, 0.5004, 0.6133], ["Si", 0.6674, 0.8342, 0.6135], ["Si", 0.5012, 0.0009, 0.6114], ["Si", 0.6659, 0.3329, 0.6129], ["Si", 0.8317, 0.6676, 0.612], ["Si", 0.8312, 0.1664, 0.6133], ["C", 0.1644, 0.6652, 0.5987], ["C", 0.3314, 0.9975, 0.5985], ["C", 0.1666, 0.1657, 0.5984], ["C", 0.3322, 0.5014, 0.5992], ["C", 0.4993, 0.8323, 0.5994], ["C", 0.4989, 0.3325, 0.5992], ["C", 0.6659, 0.6674, 0.5987], ["C", 0.8335, 0.0014, 0.5994], ["C", 0.667, 0.1675, 0.5983], ["C", 0.8319, 0.5006, 0.5986], ["C", 0.9962, 0.8341, 0.598], ["C", 0.999, 0.3319, 0.5989], ["Si", 0.1664, 0.6661, 0.5564], ["Si", 0.3329, 0.9996, 0.5562], ["Si", 0.1665, 0.1663, 0.5564], ["Si", 0.3332, 0.5005, 0.5567], ["Si", 0.4999, 0.8327, 0.5567], ["Si", 0.4998, 0.3331, 0.5567], ["Si", 0.6666, 0.6669, 0.5565], ["Si", 0.8335, 0.0003, 0.5568], ["Si", 0.667, 0.167, 0.5562], ["Si", 0.8328, 0.5001, 0.5564], ["Si", 0.9988, 0.8335, 0.556], ["Si", 0.9996, 0.3328, 0.5565], ["C", 0.1667, 0.5, 0.5424], ["C", 0.3333, 0.8333, 0.5424], ["C", 0.1667, 1.0, 0.5424], ["C", 0.3333, 0.3333, 0.5424], ["C", 0.5, 0.6667, 0.5424], ["C", 0.5, 0.1667, 0.5424], ["C", 0.6667, 0.5, 0.5424], ["C", 0.8333, 0.8333, 0.5424], ["C", 0.6667, 1.0, 0.5424], ["C", 0.8333, 0.3333, 0.5424], ["C", 0.0, 0.6667, 0.5424], ["C", 0.0, 0.1667, 0.5424], ["Si", 0.1667, 0.5, 0.5], ["Si", 0.3333, 0.8333, 0.5], ["Si", 0.1667, 1.0, 0.5], ["Si", 0.3333, 0.3333, 0.5], ["Si", 0.5, 0.6667, 0.5], ["Si", 0.5, 0.1667, 0.5], ["Si", 0.6667, 0.5, 0.5], ["Si", 0.8333, 0.8333, 0.5], ["Si", 0.6667, 1.0, 0.5], ["Si", 0.8333, 0.3333, 0.5], ["Si", 0.0, 0.6667, 0.5], ["Si", 0.0, 0.1667, 0.5], ["C", 0.1667, 0.6667, 0.4859], ["C", 0.3333, 0.0, 0.4859], ["C", 0.1667, 0.1667, 0.4859], ["C", 0.3333, 0.5, 0.4859], ["C", 0.5, 0.8333, 0.4859], ["C", 0.5, 0.3333, 0.4859], ["C", 0.6667, 0.6667, 0.4859], ["C", 0.8333, 0.0, 0.4859], ["C", 0.6667, 0.1667, 0.4859], ["C", 0.8333, 0.5, 0.4859], ["C", 0.0, 0.8333, 0.4859], ["C", 0.0, 0.3333, 0.4859], ["Si", 0.1667, 0.6667, 0.4437], ["Si", 0.3333, 0.0, 0.4437], ["Si", 0.1667, 0.1667, 0.4437], ["Si", 0.3333, 0.5, 0.4437], ["Si", 0.5, 0.8333, 0.4437], ["Si", 0.5, 0.3333, 0.4437], ["Si", 0.6667, 0.6667, 0.4437], ["Si", 0.8333, 0.0, 0.4437], ["Si", 0.6667, 0.1667, 0.4437], ["Si", 0.8333, 0.5, 0.4437], ["Si", 0.0, 0.8333, 0.4437], ["Si", 0.0, 0.3333, 0.4437], ["C", 1.0, 0.5, 0.4298], ["C", 0.1667, 0.8333, 0.4298], ["C", 0.0, 0.0, 0.4298], ["C", 0.1667, 0.3333, 0.4298], ["C", 0.3333, 0.6667, 0.4298], ["C", 0.3333, 0.1667, 0.4298], ["C", 0.5, 0.5, 0.4298], ["C", 0.6667, 0.8333, 0.4298], ["C", 0.5, 1.0, 0.4298], ["C", 0.6667, 0.3333, 0.4298], ["C", 0.8333, 0.6667, 0.4298], ["C", 0.8333, 0.1667, 0.4298], ["Si", 1.0, 0.5, 0.3875], ["Si", 0.1667, 0.8333, 0.3875], ["Si", 0.0, 0.0, 0.3875], ["Si", 0.1667, 0.3333, 0.3875], ["Si", 0.3333, 0.6667, 0.3875], ["Si", 0.3333, 0.1667, 0.3875], ["Si", 0.5, 0.5, 0.3875], ["Si", 0.6667, 0.8333, 0.3875], ["Si", 0.5, 1.0, 0.3875], ["Si", 0.6667, 0.3333, 0.3875], ["Si", 0.8333, 0.6667, 0.3875], ["Si", 0.8333, 0.1667, 0.3875], ["C", 0.1667, 0.6667, 0.3734], ["C", 0.3333, 0.0, 0.3734], ["C", 0.1667, 0.1667, 0.3734], ["C", 0.3333, 0.5, 0.3734], ["C", 0.5, 0.8333, 0.3734], ["C", 0.5, 0.3333, 0.3734], ["C", 0.6667, 0.6667, 0.3734], ["C", 0.8333, 0.0, 0.3734], ["C", 0.6667, 0.1667, 0.3734], ["C", 0.8333, 0.5, 0.3734], ["C", 0.0, 0.8333, 0.3734], ["C", 0.0, 0.3333, 0.3734], ["H", 0.1667, 0.6667, 0.3494], ["H", 0.3333, 0.0, 0.3494], ["H", 0.1667, 0.1667, 0.3494], ["H", 0.3333, 0.5, 0.3494], ["H", 0.5, 0.8333, 0.3494], ["H", 0.5, 0.3333, 0.3494], ["H", 0.6667, 0.6667, 0.3494], ["H", 0.8333, 0.0, 0.3494], ["H", 0.6667, 0.1667, 0.3494], ["H", 0.8333, 0.5, 0.3494], ["H", 0.0, 0.8333, 0.3494], ["H", 0.0, 0.3333, 0.3494], ["Si", 0.0013, 0.5029, 0.9997], ["Si", 0.1722, 0.8399, 0.0008], ["Si", 0.9994, 0.0019, 0.9993], ["Si", 0.1665, 0.332, 0.9992], ["Si", 0.3347, 0.6652, 0.0004], ["Si", 0.3317, 0.1626, 0.001], ["Si", 0.5004, 0.5004, 0.9993], ["Si", 0.6698, 0.832, 0.0007], ["Si", 0.5024, 0.9999, 1.0], ["Si", 0.6668, 0.3318, 0.9997], ["Si", 0.8319, 0.6645, 0.002], ["Si", 0.8327, 0.165, 0.9981], ["C", 0.1684, 0.6699, 0.0134], ["C", 0.3368, 0.0004, 0.0152], ["C", 0.1668, 0.1667, 0.014], ["C", 0.3325, 0.4981, 0.014], ["C", 0.5019, 0.8323, 0.0136], ["C", 0.4993, 0.3322, 0.013], ["C", 0.6665, 0.6654, 0.0147], ["C", 0.8335, 0.0005, 0.0139], ["C", 0.6682, 0.166, 0.0136], ["C", 0.8341, 0.4991, 0.0145], ["C", 0.0016, 0.8346, 0.0131], ["C", 0.9999, 0.3338, 0.0126], ["Si", 0.1668, 0.6673, 0.0561], ["Si", 0.3341, 1.0, 0.0568], ["Si", 0.1665, 0.167, 0.0561], ["Si", 0.333, 0.4992, 0.0561], ["Si", 0.5005, 0.8332, 0.0561], ["Si", 0.4997, 0.3331, 0.0558], ["Si", 0.666, 0.6661, 0.0565], ["Si", 0.8333, 0.0005, 0.056], ["Si", 0.6672, 0.1664, 0.0559], ["Si", 0.8334, 0.4992, 0.0564], ["Si", 0.0005, 0.834, 0.0561], ["Si", 0.9996, 0.3331, 0.0556], ["C", 0.1667, 0.5, 0.0702], ["C", 0.3333, 0.8333, 0.0702], ["C", 0.1667, 1.0, 0.0702], ["C", 0.3333, 0.3333, 0.0702], ["C", 0.5, 0.6667, 0.0702], ["C", 0.5, 0.1667, 0.0702], ["C", 0.6667, 0.5, 0.0702], ["C", 0.8333, 0.8333, 0.0702], ["C", 0.6667, 1.0, 0.0702], ["C", 0.8333, 0.3333, 0.0702], ["C", 0.0, 0.6667, 0.0702], ["C", 0.0, 0.1667, 0.0702], ["Si", 0.1667, 0.5, 0.1126], ["Si", 0.3333, 0.8333, 0.1126], ["Si", 0.1667, 1.0, 0.1126], ["Si", 0.3333, 0.3333, 0.1126], ["Si", 0.5, 0.6667, 0.1126], ["Si", 0.5, 0.1667, 0.1126], ["Si", 0.6667, 0.5, 0.1126], ["Si", 0.8333, 0.8333, 0.1126], ["Si", 0.6667, 1.0, 0.1126], ["Si", 0.8333, 0.3333, 0.1126], ["Si", 0.0, 0.6667, 0.1126], ["Si", 0.0, 0.1667, 0.1126], ["C", 0.1667, 0.6667, 0.1267], ["C", 0.3333, 0.0, 0.1267], ["C", 0.1667, 0.1667, 0.1267], ["C", 0.3333, 0.5, 0.1267], ["C", 0.5, 0.8333, 0.1267], ["C", 0.5, 0.3333, 0.1267], ["C", 0.6667, 0.6667, 0.1267], ["C", 0.8333, 0.0, 0.1267], ["C", 0.6667, 0.1667, 0.1267], ["C", 0.8333, 0.5, 0.1267], ["C", 0.0, 0.8333, 0.1267], ["C", 0.0, 0.3333, 0.1267], ["Si", 0.1667, 0.6667, 0.1689], ["Si", 0.3333, 0.0, 0.1689], ["Si", 0.1667, 0.1667, 0.1689], ["Si", 0.3333, 0.5, 0.1689], ["Si", 0.5, 0.8333, 0.1689], ["Si", 0.5, 0.3333, 0.1689], ["Si", 0.6667, 0.6667, 0.1689], ["Si", 0.8333, 0.0, 0.1689], ["Si", 0.6667, 0.1667, 0.1689], ["Si", 0.8333, 0.5, 0.1689], ["Si", 0.0, 0.8333, 0.1689], ["Si", 0.0, 0.3333, 0.1689], ["C", 1.0, 0.5, 0.1828], ["C", 0.1667, 0.8333, 0.1828], ["C", 0.0, 0.0, 0.1828], ["C", 0.1667, 0.3333, 0.1828], ["C", 0.3333, 0.6667, 0.1828], ["C", 0.3333, 0.1667, 0.1828], ["C", 0.5, 0.5, 0.1828], ["C", 0.6667, 0.8333, 0.1828], ["C", 0.5, 1.0, 0.1828], ["C", 0.6667, 0.3333, 0.1828], ["C", 0.8333, 0.6667, 0.1828], ["C", 0.8333, 0.1667, 0.1828], ["Si", 1.0, 0.5, 0.2251], ["Si", 0.1667, 0.8333, 0.2251], ["Si", 0.0, 0.0, 0.2251], ["Si", 0.1667, 0.3333, 0.2251], ["Si", 0.3333, 0.6667, 0.2251], ["Si", 0.3333, 0.1667, 0.2251], ["Si", 0.5, 0.5, 0.2251], ["Si", 0.6667, 0.8333, 0.2251], ["Si", 0.5, 1.0, 0.2251], ["Si", 0.6667, 0.3333, 0.2251], ["Si", 0.8333, 0.6667, 0.2251], ["Si", 0.8333, 0.1667, 0.2251], ["C", 0.1667, 0.6667, 0.2392], ["C", 0.3333, 0.0, 0.2392], ["C", 0.1667, 0.1667, 0.2392], ["C", 0.3333, 0.5, 0.2392], ["C", 0.5, 0.8333, 0.2392], ["C", 0.5, 0.3333, 0.2392], ["C", 0.6667, 0.6667, 0.2392], ["C", 0.8333, 0.0, 0.2392], ["C", 0.6667, 0.1667, 0.2392], ["C", 0.8333, 0.5, 0.2392], ["C", 0.0, 0.8333, 0.2392], ["C", 0.0, 0.3333, 0.2392], ["H", 0.1667, 0.6667, 0.2632], ["H", 0.3333, 0.0, 0.2632], ["H", 0.1667, 0.1667, 0.2632], ["H", 0.3333, 0.5, 0.2632], ["H", 0.5, 0.8333, 0.2632], ["H", 0.5, 0.3333, 0.2632], ["H", 0.6667, 0.6667, 0.2632], ["H", 0.8333, 0.0, 0.2632], ["H", 0.6667, 0.1667, 0.2632], ["H", 0.8333, 0.5, 0.2632], ["H", 0.0, 0.8333, 0.2632], ["H", 0.0, 0.3333, 0.2632], ["O", 0.3672, 0.3747, 0.8149], ["Sc", 0.025, 0.3484, 0.676], ["Sc", 0.109, 0.5626, 0.7779], ["Sc", 0.4997, 0.5743, 0.7922], ["Sc", 0.964, 0.792, 0.8947], ["O", 0.5049, 0.0128, 0.6483], ["O", 0.4797, 0.6909, 0.8349], ["O", 0.3014, 0.0223, 0.919], ["O", 0.9662, 0.8208, 0.852], ["O", 0.7041, 0.867, 0.854], ["O", 0.323, 0.1497, 0.6492], ["Sc", 0.5229, 0.4424, 0.7299], ["O", 0.1068, 0.0541, 0.7757], ["O", 0.4043, 0.8876, 0.8997], ["Sc", 0.9226, 0.0102, 0.86], ["B", 0.847, 0.2195, 0.9009], ["B", 0.2802, 0.9065, 0.8956], ["O", 0.0764, 0.343, 0.7857], ["O", 0.138, 0.1626, 0.8506], ["Sc", 0.1388, 0.8098, 0.8331], ["O", 0.7173, 0.3074, 0.796], ["O", 0.6817, 0.8315, 0.9643], ["O", 0.6105, 0.5023, 0.8295], ["O", 0.3153, 0.131, 0.9647], ["O", 0.9887, 0.4889, 0.6488], ["B", 0.4506, 0.6413, 0.7343], ["O", 0.6785, 0.5059, 0.6999], ["O", 0.1647, 0.3277, 0.9619], ["O", 0.5963, 0.8292, 0.9164], ["O", 0.3966, 0.5199, 0.7532], ["O", 0.3278, 0.6819, 0.6505], ["Sc", 0.5052, 0.9663, 0.7372], ["O", 0.4423, 0.0785, 0.7059], ["B", 0.1357, 0.7012, 0.7141], ["O", 0.9994, 0.0131, 0.9631], ["O", 0.6794, 0.7914, 0.8012], ["O", 0.3253, 0.6536, 0.9639], ["O", 0.3053, 0.6321, 0.7975], ["Sc", 0.3392, 0.4877, 0.9373], ["O", 0.8373, 0.3389, 0.7006], ["B", 0.6771, 0.7988, 0.9351], ["O", 0.4983, 0.5099, 0.9632], ["Sc", 0.9962, 0.8411, 0.6796], ["B", 0.2061, 0.0028, 0.7738], ["B", 0.6347, 0.796, 0.8299], ["O", 0.9462, 0.3759, 0.7487], ["O", 0.2671, 0.9636, 0.8672], ["O", 0.8368, 0.163, 0.961], ["Sc", 0.1435, 0.2137, 0.8086], ["O", 0.3491, 0.244, 0.7163], ["O", 0.8255, 0.6559, 0.9658], ["Sc", 0.8218, 0.0027, 0.6818], ["Sc", 0.8288, 0.3913, 0.935], ["O", 0.2647, 0.7673, 0.6945], ["O", 0.4749, 0.5503, 0.8936], ["B", 0.4084, 0.4078, 0.8889], ["O", 0.884, 0.1321, 0.7594], ["O", 0.1651, 0.3217, 0.6487], ["O", 0.1406, 0.7745, 0.9025], ["O", 0.1957, 0.523, 0.6921], ["B", 0.9679, 0.2727, 0.7654], ["Sc", 0.8318, 0.5054, 0.6757], ["B", 0.2742, 0.007, 0.9492], ["Sc", 0.5838, 0.0124, 0.9252], ["O", 0.4979, 0.9973, 0.9636], ["O", 0.6642, 0.0224, 0.7047], ["O", 0.0161, 0.1778, 0.6963], ["O", 0.1425, 0.8297, 0.6473], ["O", 0.6389, 0.5224, 0.7693], ["O", 0.6776, 0.8386, 0.6501], ["Sc", 0.6455, 0.6589, 0.6762], ["Sc", 0.3192, 0.9661, 0.6691], ["O", 0.8291, 0.8356, 0.6989], ["O", 0.1872, 0.0029, 0.6997], ["O", 0.264, 0.5897, 0.9088], ["O", 0.5046, 0.5082, 0.649], ["O", 0.5042, 0.614, 0.7088], ["O", 0.3036, 0.3135, 0.9085], ["Sc", 0.8728, 0.9662, 0.7806], ["O", 0.035, 0.0047, 0.9004], ["O", 0.0073, 0.5187, 0.9625], ["O", 0.5814, 0.0623, 0.7762], ["O", 0.7598, 0.7421, 0.9228], ["B", 0.7973, 0.6483, 0.9369], ["O", 0.6881, 0.2579, 0.7434], ["Sc", 0.0019, 0.1552, 0.9354], ["O", 0.1969, 0.8654, 0.9624], ["B", 0.472, 0.4026, 0.8362], ["O", 0.9256, 0.0695, 0.8162], ["O", 0.4709, 0.7705, 0.7428], ["O", 0.9678, 0.338, 0.9115], ["B", 0.3476, 0.687, 0.8248], ["O", 0.2128, 0.926, 0.7972], ["B", 0.8222, 0.3239, 0.7311], ["Sc", 0.6431, 0.161, 0.6788], ["O", 0.8255, 0.1666, 0.6508], ["O", 0.6762, 0.3337, 0.9637], ["O", 0.6777, 0.3324, 0.6496], ["B", 0.2639, 0.6506, 0.6782], ["O", 0.282, 0.7241, 0.8456], ["O", 0.0041, 0.0026, 0.6506], ["O", 0.8347, 0.6703, 0.6497], ["O", 0.3012, 0.0357, 0.7498], ["B", 0.3196, 0.0973, 0.7199], ["Sc", 0.1803, 0.6687, 0.9365], ["Sc", 0.4305, 0.7184, 0.8835], ["O", 0.8421, 0.5805, 0.9171], ["B", 0.6609, 0.2057, 0.7747], ["O", 0.7141, 0.2124, 0.9055], ["Sc", 0.2404, 0.1276, 0.8831], ["Sc", 0.7635, 0.5058, 0.8013], ["O", 0.9914, 0.6139, 0.8048], ["Sc", 0.1978, 0.1922, 0.6797], ["O", 0.0075, 0.6699, 0.7005], ["O", 0.1535, 0.6889, 0.743], ["O", 0.4319, 0.3377, 0.8646], ["O", 0.8543, 0.0981, 0.8947]]}, "definitions": "The barrier for holes is the channel's valence edge less the insulator's, and that for electrons is the insulator's conduction edge less the channel's. By our own rule, the glass's valence edge passes over one filled level for every 20 anions, which in oxides usually puts it 0.2 to 0.7 eV under the highest, and with nitrogen can put it further. Its conduction edge passes over up to as many empty levels that are spread over fewer than ten atoms.", "run_times": ["r²SCAN and HSE06 on the channel's crystal (8 atoms): 8 s on 16 vCPUs (Intel Xeon).", "melt, quench and vibrations of the glass with PET-MAD, 6 runs (115 atoms): 1,455 to 3,035 s each on 4 vCPUs (AMD EPYC, Intel Xeon).", "r²SCAN relaxation of the glass in the DFT code, 6 runs (115 atoms): 181 to 1,124 s each on 16 vCPUs (AMD EPYC, Intel Xeon).", "levels of the glass in the DFT code, once with HSE06 and twice with dielectric-dependent PBE0, 6 runs (115 atoms): 339 to 747 s each on 16 vCPUs (AMD EPYC, Intel Xeon).", "melt and quench of the insulator on the channel with PET-MAD, 10 runs (285 atoms): 635 to 2,278 s each on 16 vCPUs (AMD EPYC, Intel Xeon).", "r²SCAN relaxation of the stack in the DFT code, 10 runs (381 atoms): 304 to 565 s each on 16 vCPUs (AMD EPYC, Intel Xeon)."]}